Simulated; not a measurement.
{"series": "Wet etching of Si(OH)₂F–OSiH₃, with 2 further water molecules", "what_changes": "the etchant", "about": "These values are gathered from the members' own records, and the series may have further members that aren't given here. A pair of members is compared in the methods that have both. The methods disagree on it if two put it in opposite orders, each by more than any stated margin, and it's otherwise too close to tell if one is within that margin. Signs are counted likewise. A percentage is null where the mean size is within the margin. Agreement between methods doesn't show that they're right.", "quantities": [{"quantity": "the free-energy barrier at 25 °C, in kJ/mol, as the largest rise from the separate reactants, their complex or an intermediate", "methods_and_checks": ["Each cluster is a free molecule, whose name gives the bond that breaks after a dash, or as atoms 1 and 2 of its SMILES, and one step's rate isn't a film's etch rate. The functionals' values are def2-TZVPD single points by PySCF 2.15.1, in SMD water unless another continuum is named, on B3LYP-D4's structures, which a learned potential proposed, and with B3LYP-D4's vibrations. Any CCSD(T) is Psi4 1.11's DLPNO, with MP2's correction to the basis limit and ωB97M-V's solvation. The separate reactants are the cluster alone, and the etchant with its waters, each at 1 mol/L but for water, which is pure. Every method's barrier is along the path whose top is the lowest found by ωB97M-V, though it may start from a minimum beside that path, and every method's highest free energy is on that same path, which needn't be the lowest by the other methods. These calculations missed their check against measurements. ωB97M-V's barriers are 13 kJ/mol (17%) off on average for molecules in water, and order 49 of 53 clearly different pairs rightly, but its differences are about as far off as the measured ones are large. Against films' etch rates it's 27 kJ/mol (30%) off for Si, Ge and their compounds, and 44 (54%) too low for metals' oxides. It orders only 24 of 35 clear pairs of films rightly, and wrongly makes nitride faster than silica in dilute HF, and Ge slower than Si in H₂O₂.", {"for": ["OH⁻", "H₃O⁺ (hydrolysis)"], "about": "Water's own path also runs in such a bath, so a barrier above water's doesn't mean that this etchant slows the step."}, {"for": ["H₃O⁺ (hydrolysis)"], "about": "H₃O⁺ has to stay beside the bond, and one of its own few waters attacks, so its barrier is probably higher than in a bath. "}], "members": [{"member": "water", "note": "Associative.", "ωB97M-V": 62.2, "PBE0-D3(BJ)": 58.3, "r²SCAN-D4": 49.0, "LC-ωPBE-D3(BJ)": 61.3, "CCSD(T)": 74.6, "ωB97M-V in C-PCM": 70.0}, {"member": "OH⁻", "note": "Associative.", "ωB97M-V": 55.9, "PBE0-D3(BJ)": 59.3, "r²SCAN-D4": 52.6, "LC-ωPBE-D3(BJ)": 58.2, "CCSD(T)": 61.7, "ωB97M-V in C-PCM": 50.8}, {"member": "H₃O⁺ (hydrolysis)", "note": "Associative. Its record lists a doubt.", "PBE0-D3(BJ)": 82.2, "r²SCAN-D4": 77.5, "LC-ωPBE-D3(BJ)": 81.8, "CCSD(T)": 83.1, "ωB97M-V in C-PCM": 83.5}, {"member": "HF", "note": "Associative.", "ωB97M-V": 46.2, "PBE0-D3(BJ)": 48.3, "r²SCAN-D4": 36.8, "LC-ωPBE-D3(BJ)": 50.9, "CCSD(T)": 58.1, "ωB97M-V in C-PCM": 56.6}, {"member": "F⁻", "note": "Associative.", "ωB97M-V": 55.0, "PBE0-D3(BJ)": 48.9, "r²SCAN-D4": 45.6, "LC-ωPBE-D3(BJ)": 56.6, "CCSD(T)": 54.5, "ωB97M-V in C-PCM": 54.9}, {"member": "HF₂⁻", "note": "Associative. Its record lists a doubt.", "ωB97M-V": 38.3, "PBE0-D3(BJ)": 42.6, "r²SCAN-D4": 29.1, "LC-ωPBE-D3(BJ)": 48.1, "CCSD(T)": 43.9, "ωB97M-V in C-PCM": 37.4}, {"member": "H₃PO₄", "note": "Associative.", "ωB97M-V": 59.8, "PBE0-D3(BJ)": 55.3, "r²SCAN-D4": 51.4, "LC-ωPBE-D3(BJ)": 56.4, "ωB97M-V in C-PCM": 59.6}]}, {"quantity": "the path's highest free energy above the separate reactants at 25 °C, in kJ/mol", "methods_and_checks": ["Each cluster is a free molecule, whose name gives the bond that breaks after a dash, or as atoms 1 and 2 of its SMILES, and one step's rate isn't a film's etch rate. The functionals' values are def2-TZVPD single points by PySCF 2.15.1, in SMD water unless another continuum is named, on B3LYP-D4's structures, which a learned potential proposed, and with B3LYP-D4's vibrations. Any CCSD(T) is Psi4 1.11's DLPNO, with MP2's correction to the basis limit and ωB97M-V's solvation. The separate reactants are the cluster alone, and the etchant with its waters, each at 1 mol/L but for water, which is pure. Every method's barrier is along the path whose top is the lowest found by ωB97M-V, though it may start from a minimum beside that path, and every method's highest free energy is on that same path, which needn't be the lowest by the other methods. These calculations missed their check against measurements. ωB97M-V's barriers are 13 kJ/mol (17%) off on average for molecules in water, and order 49 of 53 clearly different pairs rightly, but its differences are about as far off as the measured ones are large. Against films' etch rates it's 27 kJ/mol (30%) off for Si, Ge and their compounds, and 44 (54%) too low for metals' oxides. It orders only 24 of 35 clear pairs of films rightly, and wrongly makes nitride faster than silica in dilute HF, and Ge slower than Si in H₂O₂.", {"for": ["OH⁻", "H₃O⁺ (hydrolysis)"], "about": "Water's own path also runs in such a bath, so a barrier above water's doesn't mean that this etchant slows the step."}, {"for": ["H₃O⁺ (hydrolysis)"], "about": "H₃O⁺ has to stay beside the bond, and one of its own few waters attacks, so its barrier is probably higher than in a bath. "}], "members": [{"member": "water", "ωB97M-V": 62.2, "PBE0-D3(BJ)": 58.3, "r²SCAN-D4": 49.0, "LC-ωPBE-D3(BJ)": 61.3, "CCSD(T)": 74.6, "ωB97M-V in C-PCM": 70.0}, {"member": "OH⁻", "ωB97M-V": 19.8, "PBE0-D3(BJ)": 21.4, "r²SCAN-D4": 12.8, "LC-ωPBE-D3(BJ)": 25.7, "CCSD(T)": 25.4, "ωB97M-V in C-PCM": 6.3}, {"member": "H₃O⁺ (hydrolysis)", "PBE0-D3(BJ)": 82.2, "r²SCAN-D4": 77.5, "LC-ωPBE-D3(BJ)": 81.8, "CCSD(T)": 83.1, "ωB97M-V in C-PCM": 83.5}, {"member": "HF", "ωB97M-V": 46.2, "PBE0-D3(BJ)": 48.3, "r²SCAN-D4": 36.8, "LC-ωPBE-D3(BJ)": 50.9, "CCSD(T)": 58.1, "ωB97M-V in C-PCM": 56.6}, {"member": "F⁻", "ωB97M-V": 39.4, "PBE0-D3(BJ)": 40.2, "r²SCAN-D4": 28.2, "LC-ωPBE-D3(BJ)": 50.1, "CCSD(T)": 39.7, "ωB97M-V in C-PCM": 36.7}, {"member": "HF₂⁻", "ωB97M-V": 38.3, "PBE0-D3(BJ)": 42.6, "r²SCAN-D4": 29.1, "LC-ωPBE-D3(BJ)": 48.1, "CCSD(T)": 43.9, "ωB97M-V in C-PCM": 37.4}, {"member": "H₃PO₄", "ωB97M-V": 59.8, "PBE0-D3(BJ)": 55.3, "r²SCAN-D4": 51.4, "LC-ωPBE-D3(BJ)": 56.4, "ωB97M-V in C-PCM": 59.6}]}, {"quantity": "the free energy of the whole reaction with the neutral reagent, between separate molecules with no explicit water at 25 °C, in kJ/mol", "methods_and_checks": ["Each cluster is a free molecule, whose name gives the bond that breaks after a dash, or as atoms 1 and 2 of its SMILES, and one step's rate isn't a film's etch rate. The functionals' values are def2-TZVPD single points by PySCF 2.15.1, in SMD water unless another continuum is named, on B3LYP-D4's structures, which a learned potential proposed, and with B3LYP-D4's vibrations. Any CCSD(T) is Psi4 1.11's DLPNO, with MP2's correction to the basis limit and ωB97M-V's solvation. The separate reactants are the cluster alone, and the etchant with its waters, each at 1 mol/L but for water, which is pure.", "Against eight measured equilibria, ωB97M-V's net reactions are 28 kJ/mol (109%) too favourable for the four in which HF replaces a borate's OH, and 6 (47%) off on average for the rest.", {"for": ["HF"], "about": "Against the NBS tables (Wagman et al., J. Phys. Chem. Ref. Data 11, Suppl. 2, 1982), ωB97M-V in SMD hydrates a lone HF 14 kJ/mol (43%) too weakly, and a water 4 kJ/mol (16%) too strongly, which by itself makes the side with HF too high."}], "members": [{"member": "water", "ωB97M-V": 3.5, "PBE0-D3(BJ)": 3.8, "r²SCAN-D4": 2.5, "LC-ωPBE-D3(BJ)": 5.3, "CCSD(T)": 6.0, "ωB97M-V in C-PCM": 4.3}, {"member": "HF", "ωB97M-V": -25.3, "PBE0-D3(BJ)": -23.9, "r²SCAN-D4": -28.9, "LC-ωPBE-D3(BJ)": -22.0, "CCSD(T)": -24.2, "ωB97M-V in C-PCM": -21.9}, {"member": "H₃PO₄", "ωB97M-V": 17.0, "PBE0-D3(BJ)": 16.9, "r²SCAN-D4": 16.9, "LC-ωPBE-D3(BJ)": 16.7, "CCSD(T)": 17.7, "ωB97M-V in C-PCM": 18.8}], "agreement": {"margin": 4.0, "all methods": {"on_each_member's_sign": {"agree": 2, "disagree": 0, "too_close_to_tell": 1}, "on_each_pair's_order": {"agree": 3, "disagree": 0}}, "PBE0-D3(BJ) against ωB97M-V": {"on_each_member's_sign": {"agree": 2, "disagree": 0, "too_close_to_tell": 1}, "on_each_pair's_order": {"agree": 3, "disagree": 0}, "mean_difference": 0.533, "mean_absolute_difference_as_percent_of_the_mean_size": 3.9, "mean_absolute_difference_in_changes_between_members_as_percent_of_their_mean_size": 3.5}, "r²SCAN-D4 against ωB97M-V": {"on_each_member's_sign": {"agree": 2, "disagree": 0, "too_close_to_tell": 1}, "on_each_pair's_order": {"agree": 3, "disagree": 0}, "mean_difference": -1.57, "mean_absolute_difference_as_percent_of_the_mean_size": 10.3, "mean_absolute_difference_in_changes_between_members_as_percent_of_their_mean_size": 8.3}, "LC-ωPBE-D3(BJ) against ωB97M-V": {"on_each_member's_sign": {"agree": 2, "disagree": 0, "too_close_to_tell": 1}, "on_each_pair's_order": {"agree": 3, "disagree": 0}, "mean_difference": 1.6, "mean_absolute_difference_as_percent_of_the_mean_size": 11.8, "mean_absolute_difference_in_changes_between_members_as_percent_of_their_mean_size": 8.5}, "CCSD(T) against ωB97M-V": {"on_each_member's_sign": {"agree": 2, "disagree": 0, "too_close_to_tell": 1}, "on_each_pair's_order": {"agree": 3, "disagree": 0}, "mean_difference": 1.43, "mean_absolute_difference_as_percent_of_the_mean_size": 9.4, "mean_absolute_difference_in_changes_between_members_as_percent_of_their_mean_size": 4.3}, "ωB97M-V in C-PCM against ωB97M-V": {"on_each_member's_sign": {"agree": 2, "disagree": 0, "too_close_to_tell": 1}, "on_each_pair's_order": {"agree": 3, "disagree": 0}, "mean_difference": 2.0, "mean_absolute_difference_as_percent_of_the_mean_size": 13.1, "mean_absolute_difference_in_changes_between_members_as_percent_of_their_mean_size": 6.1}}}]}